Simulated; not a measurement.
{"formula": "TlNiPuS3", "space_group": "Cmcm", "property": "orbital make-up of the electronic states", "method": {"name": "r²SCAN, with Löwdin's projections of the states", "program": "our DFT code", "known_error": "In our tests on 61 crystals, our DFT code and VASP agreed within 0.05 eV on a centre and 1 point on a share nine times in ten, but another choice of orbitals often changes a share by 10 to 60% of itself, and typically moves a centre by 0.1 eV, or by 0.3 for an early metal's d and 0.7 for a metal's p."}, "notes": ["Our DFT code projects the states on free atoms' orbitals, made orthogonal by Löwdin's method, and our own script averages over energy, so counts and shares are approximate.", "A shell's centre is the mean energy of the middle 80% of its filled states, over all its element's atoms, and its marks are the means around their 10% and 90% points. Its count includes its share of the bonds, so a formally empty shell has one too.", "Energies are from the Fermi level, and states are counted down to −12 eV, or −17 for Tl 6s, Tl 6p, Pu 6d and S 3p. A shell may have gaps between its marks, so its centre is a mean and needn't be a level. Weight in a distant band can pull a mark far out, and the centre too.", "In reality the 5f states of Pu are much changed by spin–orbit coupling and by correlation, which are left out, so their figures are only a rough guide.", "Densities of states are of both spins, and are converged to about 5%, except beside narrow peaks and in dips. Those at the Fermi level are averaged over about 0.1 eV, so beside a steep edge they take in its tail.", "The rest of the states lies in shells that aren't named, such as most elements' outer s, or in no orbital, as between the atoms. Most metals' empty p shells aren't projected on, so their neighbours' counts and shares take in part of that weight.", "The d shell of Pu is wide enough to take in part of the neighbours' states, so its weight in the filled states and at the Fermi level can be too high.", "These states are calculated without spin–orbit coupling, which would split Tl 6p.", "The remaining notes are on the crystal's structure and ground state.", "A partly filled 5f shell has several states in r²SCAN, and a calculation can end in one that is up to 0.1 eV per atom above the lowest, with another gap and another ranking of the magnetic orders.", "r²SCAN puts the filled 5f levels of plutonium too high and the empty ones too low, which can close a gap, and then makes its magnetic order unreliable.", "The ground state's two gaps alone don't show whether spin–orbit coupling has inverted the bands.", "Without a U, r²SCAN can turn an insulating sulfide or selenide with moments into a metal, as r²SCAN did GaV₄S₈ in our tests, though most such metals had no gap in HSE06 either.", "r²SCAN can give a metal moments that are too large, or that the real one lacks, and can choose the wrong order."], "caution": "The crystal's structure or ground state is in some doubt; see the notes after the results.", "values": {"filled_shells": {"Tl 6s": {"electrons_per_atom": 1.9, "centre_eV": -4.89, "lower_mark_eV": -6.4, "upper_mark_eV": -2.3}, "Tl 6p": {"electrons_per_atom": 0.8, "centre_eV": null, "lower_mark_eV": null, "upper_mark_eV": -1.5}, "Ni 3d": {"electrons_per_atom": 8.6, "centre_eV": -2.17, "lower_mark_eV": -4.2, "upper_mark_eV": -0.7}, "Pu 6d": {"electrons_per_atom": 2.4, "centre_eV": null, "lower_mark_eV": null, "upper_mark_eV": -1.4}, "Pu 5f": {"electrons_per_atom": 5.2, "centre_eV": -1.46, "lower_mark_eV": -2.9, "upper_mark_eV": -0.6}, "S 3p": {"electrons_per_atom": 4.5, "centre_eV": -3.35, "lower_mark_eV": -5.2, "upper_mark_eV": -1.3}}, "states_at_the_fermi_level_per_eV_per_atom": 0.27, "mean_states_per_eV_per_atom_in_ranges_from_the_fermi_level": {"−1.5 to 0 eV": 1.0, "−0.3 to 0 eV": 0.23, "0 to 0.3 eV": 0.63, "0 to 1.5 eV": 0.45}, "shares_at_the_fermi_level_percent": {"Pu 5f": 44, "Ni 3d": 33, "S 3p": 15, "Pu 6d": 3, "Tl 6p": 1, "the rest": 3}, "states_at_the_fermi_level_per_eV_per_atom_of_its_element": {"Tl 6s": 0.003, "Tl 6p": 0.024, "Ni 3d": 0.55, "Pu 6d": 0.057, "Pu 5f": 0.71, "S 3p": 0.081}}, "structure": {"cell": {"a": 3.942, "b": 13.886, "c": 10.379}, "sites": [["Tl", "4c", 0, 0.2546, 0.25], ["Ni", "4c", 0, 0.537, 0.25], ["Pu", "4a", 0, 0, 0], ["S", "4c", 0, 0.9491, 0.25], ["S", "8f", 0, 0.3759, 0.5664]], "relaxed_in": "r²SCAN", "starting_structure": "a calculated one from the Alexandria database"}, "ground_state": {"method": "r²SCAN", "program": "our DFT code", "energy_above_hull_meV_per_atom": 19, "magnetic_order": "ferrimagnetic"}, "notes_on_the_results": {"notes": ["Part of Tl 6p lies far down, among the s bands, which pull its lower mark down to −12.9 eV, and can pull its centre too, which comes out at −4.89 eV, so neither is given as a value.", "Part of Pu 6d lies far down, among the s bands, which pull its lower mark down to −13.2 eV, and can pull its centre too, which comes out at −5.40 eV, so neither is given as a value.", "Within 1.5 eV of the Fermi level the density of states, per eV and atom and averaged over about 0.1 eV, is highest (2.06) at −1.25 eV. It stays above half of that from −1.63 to −0.98 eV, which reaches beyond those 1.5 eV. Within 1.5 eV of the Fermi level it is lowest (0.059) at +1.35 eV.", "The remaining notes are on the crystal's structure and ground state.", "The ground state's moments on plutonium are the spins alone, without the orbital moments that spin–orbit coupling brings. The real moments on plutonium, and their order, may be quite different, or they may vanish."]}, "run_times": {"this_property": ["Our DFT code, r²SCAN single point with density of states (12 atoms, 324 k-points, 2,023-point k-mesh for the density of states, spin-polarised): 4.4 min on 16 vCPUs (Intel Xeon)."]}}